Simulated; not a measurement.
{"formula": "SrZn(SeO4)2", "space_group": "R-3", "property": "spin–orbit splittings at the band edges", "method": {"name": "r²SCAN with spin–orbit coupling", "program": "dft", "known_error": "In our tests on 11 semiconductors with no atom heavier than tellurium, r²SCAN's split-off energies were typically 5% under the measured ones (in Carrier and Wei, arXiv:cond-mat/0403409), while its gaps are usually too narrow, and its spin splittings have had only one test against measurement (Sakano et al., arXiv:1205.3005)."}, "notes": ["The bands, and so the gap, were made self-consistent with spin–orbit coupling, with no atom moved.", "The crystal has an inversion, which with time reversal keeps every level twofold, so no band's spins are split.", "Coordinates of k are in the reciprocal axes of the conventional cell.", "The remaining notes are on the crystal's structure and ground state.", "The gap in r²SCAN is typically 20 to 30% too narrow, by our tests."], "structure": {"cell": {"a": 4.951, "c": 21.732}, "sites": [["Sr", "3a", 0, 0, 0], ["Zn", "3b", 0, 0, 0.5], ["Se", "6c", 0, 0, 0.2451], ["O", "6c", 0, 0, 0.321], ["O", "18f", 0.0002, 0.3202, 0.2242]], "relaxed_in": "r²SCAN", "starting_structure": "a calculated one from the Alexandria database"}, "values": {"r²SCAN_gap_without_the_coupling_eV": 3.97, "r²SCAN_gap_with_the_coupling_eV": 3.97, "valence_top_at": "near k = (0.6, −0.38, 0.85)", "conduction_bottom_at": "Γ", "valence_spin_splitting_meV": 0, "valence_spin_splitting_coefficient_α_eV_Å": 0, "conduction_spin_splitting_meV": 0, "conduction_spin_splitting_coefficient_α_eV_Å": 0}, "ground_state": {"method": "r²SCAN", "program": "dft", "energy_above_hull_meV_per_atom": 51, "magnetic_order": "none"}, "notes_on_the_results": {"notes": ["Without the coupling, neither edge is a threefold level that lies clear of the other bands, so no split-off energy is given."]}, "run_times": {"this_property": ["r²SCAN+SOC single point with band energies (12 atoms, 81 k-points, with a search for the band edges over many further k-points): 12 s on 16 vCPUs (AMD EPYC)."]}}